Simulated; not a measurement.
{"formula": "MgGeF6·6H2O", "space_group": "P2_1/c", "property": "orbital make-up of the electronic states", "method": {"name": "r²SCAN+rVV10, with Löwdin's projections of the states", "program": "our DFT code", "known_error": "In our tests on 61 crystals, our DFT code and VASP agreed within 0.05 eV on a centre and 1 point on a share nine times in ten, but another choice of orbitals often changes a share by 10 to 60% of itself, and typically moves a centre by 0.1 eV, or by 0.3 for an early metal's d and 0.7 for a metal's p."}, "notes": ["Our DFT code projects the states on free atoms' orbitals, made orthogonal by Löwdin's method, and our own script averages over energy, so counts and shares are approximate.", "A shell's centre is the mean energy of the middle 80% of its filled states, over all its element's atoms, and its marks are the means around their 10% and 90% points. Its count includes its share of the bonds, so a formally empty shell has one too.", "What a shell has below the lowest energy that is counted, as in the 2s bands of N, O and F, is left out, so its count can be short.", "Energies are from the valence-band top, and states are counted down to −12 eV, or −17 for Ge 4s. A shell may have gaps between its marks, so its centre is a mean and needn't be a level. Weight in a distant band can pull a mark far out, and the centre too.", "The shares of the highest filled and the lowest empty state are means over any states that are degenerate with them. Those within 0.3 eV can differ, since a flatter band nearby can outweigh that state.", "The rest of the states lies in shells that aren't named, such as most elements' outer s, or in no orbital, as between the atoms. Most metals' empty p shells aren't projected on, so their neighbours' counts and shares take in part of that weight.", "The remaining notes are on the crystal's structure and ground state.", "In a crystal of molecules, the gap in r²SCAN+rVV10 was typically 35 to 45% narrower than by G₀W₀ in our tests."], "structure": {"cell": {"a": 6.423, "b": 9.378, "c": 8.456, "beta": 98.89}, "sites": [["Mg", "2a", 0, 0, 0], ["Ge", "2d", 0.5, 0, 0.5], ["O", "4e", 0.0565, 0.0484, 0.7756], ["O", "4e", 0.164, 0.1769, 0.0908], ["O", "4e", 0.2765, 0.6158, 0.5329], ["H", "4e", 0.0442, 0.5738, 0.8178], ["H", "4e", 0.1929, 0.0386, 0.7411], ["H", "4e", 0.2699, 0.7183, 0.5158], ["H", "4e", 0.2364, 0.1797, 0.2003], ["H", "4e", 0.2449, 0.235, 0.0271], ["H", "4e", 0.3839, 0.5996, 0.6252], ["F", "4e", 0.2539, 0.5958, 0.9765], ["F", "4e", 0.3682, 0.1539, 0.4027], ["F", "4e", 0.4489, 0.066, 0.6905]], "relaxed_in": "r²SCAN+rVV10", "starting_structure": "a calculated one from the Materials Project"}, "values": {"filled_shells": {"Ge 4s": {"electrons_per_atom": 0.5, "centre_eV": -7.77, "lower_mark_eV": -7.8, "upper_mark_eV": -7.0}, "Ge 4p": {"electrons_per_atom": 0.7, "centre_eV": -4.76, "lower_mark_eV": -5.6, "upper_mark_eV": -3.8}, "O 2p": {"electrons_per_atom": 5.1, "centre_eV": -2.75, "lower_mark_eV": -6.4, "upper_mark_eV": -0.2}, "H 1s": {"electrons_per_atom": 0.3, "centre_eV": -6.0, "lower_mark_eV": -6.5, "upper_mark_eV": -3.5}, "F 2p": {"electrons_per_atom": 5.6, "centre_eV": -2.77, "lower_mark_eV": -5.4, "upper_mark_eV": -1.6}}, "shares_within_0.3_eV_of_the_valence_band_top_percent": {"O 2p": 97, "F 2p": 1, "the rest": 1}, "shares_within_0.3_eV_of_the_conduction_band_bottom_percent": {"H 1s": 32, "Ge 4s": 27, "F 2p": 10, "O 2p": 2, "the rest": 28}, "shares_of_the_highest_filled_state_percent": {"O 2p": 98, "the rest": 1}, "shares_of_the_lowest_empty_state_percent": {"H 1s": 34, "Ge 4s": 25, "F 2p": 9, "O 2p": 1, "the rest": 31}}, "ground_state": {"method": "r²SCAN+rVV10", "program": "our DFT code", "energy_above_hull_meV_per_atom": 6, "magnetic_order": "none"}, "run_times": {"this_property": ["Our DFT code, r²SCAN+rVV10 single point with density of states (52 atoms, 36 k-points, 378-point k-mesh for the density of states): 1.8 min on 16 vCPUs (Intel Xeon)."]}}